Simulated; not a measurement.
{"formula": "LiLaOS", "space_group": "P4/nmm", "property": "relaxed structure and formation energy", "method": {"name": "r²SCAN", "program": "dft", "known_error": "On compounds other than oxides and halides in our tests, it missed measured formation enthalpies by 0.06 eV per atom and volumes by 1.6% on average. Its competing phases and elements may have used any of our builds. Put on one zero, their energies agreed within 0.13 meV per atom in nine of ten, but about one magnetic run in fifty ended in another state."}, "notes": ["A learned potential took the relaxation's first steps, and DFT finished it. No distortion of lower symmetry was looked for, except any that an order of spins or orbitals brings, so the crystal may be unstable against one.", "The hull is built from a list of measured and predicted phases of these elements, in the same method. Most of those were relaxed by a learned potential and then loosely by DFT, which in a few left the potential's cell as it was.", "Our list of phases has no other structure of this formula, so none was compared.", "The relaxed crystal is itself among the listed phases, one from the Materials Project.", "The gap in r²SCAN is typically 20 to 30% too narrow, by our tests."], "values": {"formation_energy_eV_per_atom": -2.73, "energy_above_hull_meV_per_atom": 0, "cohesive_energy_eV_per_atom": 5.56, "band_gap_eV": 3.67, "gap_is_direct": true, "least_direct_gap_eV": 3.67, "density_g_per_cm3": 4.56, "volume_Å3_per_atom": 17.64, "magnetic_order": "none", "dimensions_of_bonding": 3, "is_polar": false, "nearest_neighbours_Å": {"La–O": 2.36, "Li–S": 2.45}, "neighbours": {"Li": "4 S at 2.45 Å [LiS₄ tetrahedron]", "La": "4 O at 2.36 Å and 4 S at 3.32 Å", "O": "4 La at 2.36 Å", "S": "4 Li at 2.45 Å and 4 La at 3.32 Å"}, "shortest_distances_of_other_pairs_Å": {"Li–Li": 2.84, "Li–La": 3.72, "La–La": 3.78}, "lowest_mixture_of_other_formulas": [{"formula": "La2O2S", "space_group": "P-3m1", "share_of_atoms": 0.625, "formation_energy_eV_per_atom": -3.46, "structure_is_from": "the Materials Project"}, {"formula": "Li2S", "space_group": "Fm-3m", "share_of_atoms": 0.375, "formation_energy_eV_per_atom": -1.511, "structure_is_from": "the Materials Project"}], "energy_above_that_mixture_meV_per_atom": -1}, "structure": {"origin_choice": 2, "cell": {"a": 4.015, "c": 8.755}, "sites": [["Li", "2a", 0.75, 0.25, 0], ["La", "2c", 0.25, 0.25, 0.3573], ["O", "2b", 0.75, 0.25, 0.5], ["S", "2c", 0.25, 0.25, 0.8392]], "relaxed_in": "r²SCAN", "before_relaxation": {"source": "a calculated one from the Materials Project", "space_group": "P4/nmm", "origin_choice": 2, "cell": {"a": 4.021, "c": 8.772}, "sites": [["Li", "2a", 0.75, 0.25, 0], ["La", "2c", 0.25, 0.25, 0.3582], ["O", "2b", 0.75, 0.25, 0.5], ["S", "2c", 0.25, 0.25, 0.8388]]}}, "notes_on_the_results": {"notes": ["Through its 4 S, Li shares edges with 4 Li and 4 La, and corners with 4 Li (Li–S–Li 110°) and 8 La. Through its 4 O and 4 S, La shares faces with 4 La, edges with 4 Li and 4 La, and corners with 8 Li and 4 La.", "The formation energy is relative to bcc Li, double hcp La, O₂ molecules and orthorhombic S₈.", "No moments survive from a start with parallel spins.", "The band gap is direct, at Γ."]}, "run_times": {"relaxation_and_ground_state": ["The learned potential PET-MAD, first guess at the structure, which DFT may not use (8 atoms): 11 s on 4 vCPUs (Intel Xeon).", "r²SCAN single point, 2 runs (8 atoms): 8 s (64 k-points, spin-polarised) and 9 s (294 k-points) on 4 vCPUs (Intel Xeon).", "r²SCAN relaxation (8 atoms, 64 k-points, 6 steps): 10 s on 4 vCPUs (Intel Xeon).", "r²SCAN single point with band energies, 2 runs (8 atoms, 64 k-points): 5 s (bands at 3 k-points) and 11 s (bands at 63 k-points) on 4 vCPUs (Intel Xeon).", "Together these used 3.6 vCPU-minutes."]}}